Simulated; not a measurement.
{"formula": "Rb3AcPu2Te6", "space_group": "C2/m", "property": "band gap", "method": {"name": "HSE06, without phonons or spin–orbit coupling", "program": "dft", "known_error": "We have no test on such magnets, and in our tests on four magnetic dioxides of actinides HSE06 missed the measured gap by 0.3 eV on average."}, "notes": ["The least direct gap is taken within one spin.", "Spin–orbit coupling, which is left out, splits a partly filled f shell, and may change this gap markedly.", "Coordinates of k are in the reciprocal axes of the conventional cell.", "The remaining notes are on the crystal's structure and ground state.", "A partly filled 5f shell has several states in r²SCAN, and a calculation can end in one that is up to 0.1 eV per atom above the lowest, with another gap and another ranking of the magnetic orders.", "r²SCAN+rVV10 can choose the wrong magnetic order, or give one to a crystal that really has none."], "caution": "The crystal's structure or ground state is in some doubt; see the notes after the results.", "structure": {"cell": {"a": 8.168, "b": 14.03, "c": 8.819, "beta": 107.91}, "sites": [["Rb", "2a", 0, 0, 0], ["Rb", "4g", 0, 0.3371, 0], ["Ac", "2d", 0, 0.5, 0.5], ["Pu", "4h", 0, 0.167, 0.5], ["Te", "4i", 0.2227, 0, 0.7068], ["Te", "8j", 0.2425, 0.3266, 0.7086]], "relaxed_in": "r²SCAN+rVV10", "starting_structure": "a calculated one from the Alexandria database"}, "values": {"band_gap_eV": 1.76, "gap_type": "indirect, but nearly direct", "valence_top_at": "Γ", "conduction_bottom_at": "zone-boundary point k = (0, 1, 0)", "least_direct_gap_eV": 1.79, "least_direct_gap_at": "Γ", "band_gap_with_spin_orbit_eV": null}, "ground_state": {"method": "r²SCAN+rVV10", "program": "dft", "energy_above_hull_meV_per_atom": 4, "band_gap_eV": 0.47, "band_gap_with_spin_orbit_eV": 0.45, "magnetic_order": "ferromagnetic"}, "notes_on_the_results": {"notes": ["Both edges belong to the majority spin.", "HSE06 with spin–orbit coupling isn't set up here for magnets. The change that the coupling makes in r²SCAN+rVV10 would leave a gap of 1.73 eV, but what it does to this partly filled shell there needn't hold in HSE06.", "The remaining notes are on the crystal's structure and ground state.", "The ground state's moments on plutonium are the spins alone, without the orbital moments that spin–orbit coupling brings. The real moments on plutonium, and their order, may be quite different, or they may vanish.", "The gap depends on the magnetic order: on the k-points of the final runs in r²SCAN+rVV10, an order with opposed spins at +2.7 meV per Pu has a gap about 0.4 eV wider than the given order's."]}, "run_times": {"this_property": ["HSE06 single point with band energies, 2 runs (12 atoms, 12 k-points, bands at 3 k-points, spin-polarised): 8.3 min each on 32 vCPUs (Intel Xeon).", "PBEsol+U single point, 2 runs (12 atoms, 6 k-points, spin-polarised): 18 to 73 s each on 4 vCPUs (Intel Xeon).", "PBEsol+U search for the lowest filling of the orbitals (12 atoms, 6 k-points, spin-polarised, light settings): 3.6 min on 4 vCPUs (Intel Xeon).", "Together these used 9.2 vCPU-hours."]}}